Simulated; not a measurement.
{"formula": "La3AcZr4O14", "space_group": "R-3m", "property": "spin–orbit splittings at the band edges", "method": {"name": "r²SCAN with spin–orbit coupling", "program": "dft", "known_error": "In our tests on 11 semiconductors with no atom heavier than tellurium, r²SCAN's split-off energies were typically 5% under the measured ones (in Carrier and Wei, arXiv:cond-mat/0403409), while its gaps are usually too narrow, and its spin splittings have had only one test against measurement (Sakano et al., arXiv:1205.3005)."}, "notes": ["The bands, and so the gap, were made self-consistent with spin–orbit coupling, with no atom moved.", "The crystal has an inversion, which with time reversal keeps every level twofold, so no band's spins are split.", "The remaining notes are on the crystal's structure and ground state.", "The gap in r²SCAN is typically 20 to 30% too narrow, by our tests."], "values": {"r²SCAN_gap_without_the_coupling_eV": 4.61, "r²SCAN_gap_with_the_coupling_eV": 4.59, "valence_top_at": "Γ", "conduction_bottom_at": "Γ", "valence_split_off_energy_eV": 0.071, "valence_spin_splitting_meV": 0, "valence_spin_splitting_coefficient_α_eV_Å": 0, "conduction_spin_splitting_meV": 0, "conduction_spin_splitting_coefficient_α_eV_Å": 0}, "structure": {"cell": {"a": 7.681, "c": 18.821}, "sites": [["La", "9d", 0.5, 0, 0.5], ["Ac", "3a", 0, 0, 0], ["Zr", "3b", 0, 0, 0.5], ["Zr", "9e", 0.5, 0, 0], ["O", "6c", 0, 0, 0.1288], ["O", "18h", 0.137, 0.863, 0.4435], ["O", "18h", 0.1364, 0.8636, 0.694]], "relaxed_in": "r²SCAN", "starting_structure": "a guess, made by putting other elements into another crystal's structure, and relaxing or resizing it with learned potentials"}, "ground_state": {"method": "r²SCAN", "program": "dft", "energy_above_hull_meV_per_atom": 0, "magnetic_order": "none"}, "notes_on_the_results": {"notes": ["Without the coupling, the valence edge at Γ has three levels within 29 meV. With it, the second pair of levels there lies 18 meV lower than the first, and the third 83 meV lower. That fits one threefold level which the crystal field has split, with a split-off energy of 71 meV, though the levels' orbitals weren't examined.", "Without the coupling, the conduction edge isn't a threefold level that lies clear of the other bands, so it gets no split-off energy."]}, "run_times": {"this_property": ["r²SCAN+SOC single point with band energies (22 atoms, 3×3×3 k-mesh, with a search for the band edges over many further k-points): 3.7 min on 16 vCPUs (Intel Xeon)."]}}